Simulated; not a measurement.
{"series": "Displacing an atom A, bonded to 4 X, in crystals AX of the zinc blende structure, with the kick's direction fixed (random direction 6, along [1 1 0.17], 28° from pointing at a bonded neighbour)", "what_changes": "the crystal", "about": "These values are gathered from the members' own records, and the series may have further members that aren't given here. A pair of members is compared in the methods that have both. The methods disagree on it if two put it in opposite orders, each by more than any stated margin, and it's otherwise too close to tell if one is within that margin. Signs are counted likewise. A percentage is null where the mean size is within the margin. Agreement between methods doesn't show that they're right.", "quantities": [{"quantity": "the threshold displacement energy for any lasting damage, in eV", "methods_and_checks": ["Molecular dynamics in r²SCAN, in VASP, from rest, in cells of about 140 to 200 atoms. The damage may be among any of the crystal's elements, and not only the struck one. In tetrahedral semiconductors this method passed its check against measurements. It sets r²SCAN's least threshold for a vacancy and an interstitial, over 10 to 16 directions, against one study's least threshold for each atom, as measured by irradiation with electrons: Si in Si, 10.4 against 12.9 eV (−19%, Loferski and Rappaport, Phys. Rev. 111, 432 (1958)); Ge in Ge, 9.52 against 14.5 eV (−34%, Loferski and Rappaport, Phys. Rev. 111, 432 (1958)); C in diamond, 31.1 against 35 eV (−11%, Phys. Rev. B 14, 3690 (1976)); C in SiC (3C), 18 against 21 eV (−14%, Limoge, C. R. Physique 9, 370 (2008)); As in GaAs, 10.4 against 10 eV (+4%, Barry et al., IEEE Trans. Nucl. Sci. 37, 1726 (1990)); P in InP, 10.4 against 8 eV (+30%, Massarani and Bourgoin, Phys. Rev. B 34, 2470 (1986)); Ga in GaN, 23.7 against 19 eV (+25%, IEEE Trans. Nucl. Sci. (2002)). The median error is 19%, against a pass mark of 25%. Of the 13 pairs whose measured values differ by a factor of 1.5 or more, 11 are in the right order, against a mark of 80%, and the error in their log ratios is 32% of those ratios' size, against a mark of 50%. Our rule for an empty site was changed after InP's first results had been seen. That is 7 of the 14 atoms that were planned, and the rest were left out for their cost and their little use in chips. Indium in InP wasn't among them, as its two measurements disagree (3 to 4 eV, and 6.7), but our 10.4 eV is at least 55% over both, and with 6.7 the pairs' order would just miss its mark. Our damage may be among any element and has to last only a picosecond or less, whereas a measurement is put down to one element, and sees only defects that last far longer."], "members": [{"member": "Al in AlAs", "r²SCAN": 16.4}, {"member": "Al in AlSb", "r²SCAN": 15.0}, {"member": "B in BN", "note": "In this direction the damage was watched three times as long as in others, since that of one kick had healed, or seemed to change, after the usual time. The damage at 39.1 eV lies in a narrow window, since the next stronger kick that was tried, 42.8 eV, left none.", "r²SCAN": 37.4}, {"member": "Ga in GaP", "note": "The site that is emptied is one of P. At 35.7 eV the atoms were still rearranging when the time ran out.", "r²SCAN": 34.2}, {"member": "Ga in GaSb", "r²SCAN": 11.4}, {"member": "In in InP", "note": "The site that is emptied is one of P.", "r²SCAN": 26.0}, {"member": "Si in SiGe", "note": "This ordered crystal stands in for the alloy in chips, which is random. At 39.1 eV the interstitial went so far that it ends nearer a periodic image of its vacancy than the vacancy itself. At 24.8 eV a site of Ge is filled only by an atom of Si that is 0.50 bonds from it, and could also be called empty, so the threshold for a vacancy may rest on our rule for an empty site.", "r²SCAN": 21.6}]}, {"quantity": "the threshold displacement energy for a vacancy and an interstitial, in eV", "methods_and_checks": ["Molecular dynamics in r²SCAN, in VASP, from rest, in cells of about 140 to 200 atoms. The damage may be among any of the crystal's elements, and not only the struck one. In tetrahedral semiconductors this method passed its check against measurements. It sets r²SCAN's least threshold for a vacancy and an interstitial, over 10 to 16 directions, against one study's least threshold for each atom, as measured by irradiation with electrons: Si in Si, 10.4 against 12.9 eV (−19%, Loferski and Rappaport, Phys. Rev. 111, 432 (1958)); Ge in Ge, 9.52 against 14.5 eV (−34%, Loferski and Rappaport, Phys. Rev. 111, 432 (1958)); C in diamond, 31.1 against 35 eV (−11%, Phys. Rev. B 14, 3690 (1976)); C in SiC (3C), 18 against 21 eV (−14%, Limoge, C. R. Physique 9, 370 (2008)); As in GaAs, 10.4 against 10 eV (+4%, Barry et al., IEEE Trans. Nucl. Sci. 37, 1726 (1990)); P in InP, 10.4 against 8 eV (+30%, Massarani and Bourgoin, Phys. Rev. B 34, 2470 (1986)); Ga in GaN, 23.7 against 19 eV (+25%, IEEE Trans. Nucl. Sci. (2002)). The median error is 19%, against a pass mark of 25%. Of the 13 pairs whose measured values differ by a factor of 1.5 or more, 11 are in the right order, against a mark of 80%, and the error in their log ratios is 32% of those ratios' size, against a mark of 50%. Our rule for an empty site was changed after InP's first results had been seen. That is 7 of the 14 atoms that were planned, and the rest were left out for their cost and their little use in chips. Indium in InP wasn't among them, as its two measurements disagree (3 to 4 eV, and 6.7), but our 10.4 eV is at least 55% over both, and with 6.7 the pairs' order would just miss its mark. Our damage may be among any element and has to last only a picosecond or less, whereas a measurement is put down to one element, and sees only defects that last far longer."], "members": [{"member": "Al in AlAs", "r²SCAN": 16.4}, {"member": "Al in AlSb", "r²SCAN": 16.4}, {"member": "B in BN", "note": "In this direction the damage was watched three times as long as in others, since that of one kick had healed, or seemed to change, after the usual time. The damage at 39.1 eV lies in a narrow window, since the next stronger kick that was tried, 42.8 eV, left none.", "r²SCAN": 37.4}, {"member": "Ga in GaP", "note": "The site that is emptied is one of P. At 35.7 eV the atoms were still rearranging when the time ran out.", "r²SCAN": 34.2}, {"member": "Ga in GaSb", "r²SCAN": 11.4}, {"member": "In in InP", "note": "The site that is emptied is one of P.", "r²SCAN": 26.0}, {"member": "Si in SiGe", "note": "This ordered crystal stands in for the alloy in chips, which is random. At 39.1 eV the interstitial went so far that it ends nearer a periodic image of its vacancy than the vacancy itself. At 24.8 eV a site of Ge is filled only by an atom of Si that is 0.50 bonds from it, and could also be called empty, so the threshold for a vacancy may rest on our rule for an empty site.", "r²SCAN": 37.4}]}, {"quantity": "the energy stored in the relaxed damage that the weakest damaging kick leaves, in eV", "methods_and_checks": ["Single points in VASP, without spin, on the damage that r²SCAN's molecular dynamics left, relaxed in r²SCAN. The members' damage may be of different kinds. These energies haven't been checked against measurements."], "members": [{"member": "Al in AlAs", "r²SCAN": 5.43, "PBEsol": 4.61, "RPBE": 4.7, "HSE06": 5.48}, {"member": "Al in AlSb", "r²SCAN": 2.57, "PBEsol": 2.24, "RPBE": 2.25, "HSE06": 2.66}, {"member": "B in BN", "note": "In this direction the damage was watched three times as long as in others, since that of one kick had healed, or seemed to change, after the usual time. The damage at 39.1 eV lies in a narrow window, since the next stronger kick that was tried, 42.8 eV, left none.", "r²SCAN": 14.17, "PBEsol": 14.05, "RPBE": 14.09, "HSE06": 14.42}, {"member": "Ga in GaP", "note": "The site that is emptied is one of P. At 35.7 eV the atoms were still rearranging when the time ran out.", "r²SCAN": 7.7, "PBEsol": 6.77, "RPBE": 7.11, "HSE06": 7.69}, {"member": "Ga in GaSb", "r²SCAN": 4.66, "PBEsol": 3.87, "RPBE": 3.9, "HSE06": 4.97}, {"member": "In in InP", "note": "The site that is emptied is one of P.", "r²SCAN": 5.61, "PBEsol": 4.96, "RPBE": 5.15, "HSE06": 5.67}, {"member": "Si in SiGe", "note": "This ordered crystal stands in for the alloy in chips, which is random. At 39.1 eV the interstitial went so far that it ends nearer a periodic image of its vacancy than the vacancy itself. At 24.8 eV a site of Ge is filled only by an atom of Si that is 0.50 bonds from it, and could also be called empty, so the threshold for a vacancy may rest on our rule for an empty site.", "r²SCAN": 2.96, "PBEsol": 2.5, "RPBE": 2.6, "HSE06": 2.97}], "agreement": {"margin": 0.2, "all methods": {"on_each_member's_sign": {"agree": 7, "disagree": 0}, "on_each_pair's_order": {"agree": 20, "disagree": 0, "too_close_to_tell": 1}}, "PBEsol against r²SCAN": {"on_each_member's_sign": {"agree": 7, "disagree": 0}, "on_each_pair's_order": {"agree": 20, "disagree": 0, "too_close_to_tell": 1}, "mean_difference": -0.586, "mean_absolute_difference_as_percent_of_the_mean_size": 9.5, "mean_absolute_difference_in_changes_between_members_as_percent_of_their_mean_size": 8.3}, "RPBE against r²SCAN": {"on_each_member's_sign": {"agree": 7, "disagree": 0}, "on_each_pair's_order": {"agree": 20, "disagree": 0, "too_close_to_tell": 1}, "mean_difference": -0.471, "mean_absolute_difference_as_percent_of_the_mean_size": 7.7, "mean_absolute_difference_in_changes_between_members_as_percent_of_their_mean_size": 6.8}, "HSE06 against r²SCAN": {"on_each_member's_sign": {"agree": 7, "disagree": 0}, "on_each_pair's_order": {"agree": 20, "disagree": 0, "too_close_to_tell": 1}, "mean_difference": 0.109, "mean_absolute_difference_as_percent_of_the_mean_size": 1.8, "mean_absolute_difference_in_changes_between_members_as_percent_of_their_mean_size": 3.3}}}]}